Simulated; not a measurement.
{"material": "amorphous Sn₈₀In₂₀ oxide", "family": "amorphous oxide semiconductors", "design": {"base": "Sn", "second": "In", "second_percent": 20, "third": null, "third_percent": 0, "fourth": null, "fourth_percent": 0}, "nominal_atomic_percent": {"In": 6.9, "O": 65.52, "Sn": 27.59}, "method": "One cell of this glass, which learned potentials quenched from the melt and DFT then relaxed. One cell's values scatter about the glass's. Springs kept the hot anions from pairing. So fast a quench leaves more disorder than a real glass has, and the composition may really crystallise or unmix. VASP then calculated the cells in r²SCAN+rVV10 at one k-point, without spin. A cell counts as relaxed if no force is over 0.15 eV/Å. A learned potential proposes how the ions follow a strain or a field, and directions in which it slides are pinned. That can leave one cell's modulus a fifth too high. The moduli are Voigt's averages, an upper bound. Neighbours are counted within 1.32 times the cation's usual distance to its three nearest anions, and their means are over the cations. The mean bond length averages each kind of bond's median. The formation energy is from the elements' crystals and molecules, whose runs had their own cutoff and k-meshes, with no correction. The electrons' responses are plain r²SCAN's. ε∞ is from our DFT code, by perturbation theory on a 3×3×3 mesh, with the cells as VASP had relaxed them. The ions' part of κ is VASP's, with Born charges from a finite field at one k-point. The spectrum is VASP's, of independent electrons on a 3×3×3 mesh, with the empty bands raised by HSE06's shift. Tauc's line is fitted where α is 30,000 to 200,000 per cm, and no gap is given where it ends well below the cells' lowest transitions. The index is at 633 nm, from our DFT code's ε∞, with that spectrum's dispersion.", "check_against_measurements": {"summary": "Against measurements on dense films and bulk glasses of oxides and oxynitrides, this method's mean error, and its root-mean-square error in a change, were: density 1% low and 5% (45 cases); Young's modulus 18% low and 21% (29 cases); index 1% high and 3% (34 cases); dielectric constant κ 3% low and 37% (76 cases); Tauc gap 13% low and 23% (31 cases, and 1 with no value). Over amorphous materials of all sorts, they were 1% high and 2% for 50 bond lengths, and 1% high and 13% for 53 coordination numbers. No formation energy or thermal conductivity was compared. Those cases had ε∞ from VASP's finite field at one k-point, so the index and κ with our DFT code's ε∞ haven't been compared with measurements.", "properties": {"density": {"bar": "met", "least_change_taken_as_resolved": "12%"}, "Young's modulus": {"bar": "missed, with an error in a change of 21% (23% among films), against a bar of 11% and 64% for predicting no change", "least_change_taken_as_resolved": "26%"}, "refractive index": {"bar": "missed, with an error in a change of 4.1% among films, against a bar of 3.5% and 19% for predicting no change", "least_change_taken_as_resolved": "7%"}, "dielectric constant κ": {"bar": "missed, with an error in a change of 37% (45% among films), against a bar of 15% and 90% for predicting no change", "least_change_taken_as_resolved": "57%"}, "mean bond length": {"bar": "missed, with an error in a change of 2.7% among films, against a bar of 2% and 22% for predicting no change", "least_change_taken_as_resolved": "4%"}, "mean coordination number": {"bar": "missed, with an error in a change of 13% (15% among films), against a bar of 10% and 69% for predicting no change", "least_change_taken_as_resolved": "17%"}}}, "atoms_in_the_cell": {"In": 8, "O": 66, "Sn": 27}, "density_g_per_cm3": 6.437, "youngs_modulus_gpa": 91.849, "mean_coordination": 5.8, "mean_bond_length_angstrom": 2.081, "formation_energy_ev_per_atom": -1.717, "static_dielectric_constant": 15.253, "refractive_index": 2.139, "tauc_gap_ev": 2.11, "bulk_modulus_gpa": 89.31, "shear_modulus_gpa": 34.566, "electronic_dielectric_constant": 4.294, "hse06_gap_between_levels_at_gamma_ev": 1.886, "failures": [], "structure_from_the_learned_potential": {"cubic_cell_side_angstrom": 11.03, "positions_angstrom": {"In": [[7.958, 0.602, 1.222], [9.046, 7.342, 3.56], [1.883, 7.334, 6.244], [0.203, 1.186, 6.396], [5.47, 0.62, 10.018], [2.629, 7.703, 0.959], [5.714, 9.31, 7.212], [7.592, 2.689, 3.443]], "O": [[6.571, 10.18, 8.931], [1.474, 2.045, 10.867], [4.7, 2.817, 10.371], [2.184, 1.777, 6.979], [4.401, 1.801, 4.106], [2.813, 4.017, 4.476], [7.299, 0.404, 3.252], [9.109, 6.902, 1.43], [6.683, 10.781, 5.998], [2.658, 3.887, 8.547], [9.908, 2.43, 10.238], [9.271, 1.598, 6.921], [0.519, 3.115, 5.525], [3.057, 5.282, 0.177], [6.338, 2.274, 1.843], [10.483, 5.682, 3.472], [4.274, 3.971, 2.172], [3.839, 9.198, 8.158], [0.226, 4.447, 0.25], [2.325, 6.238, 2.649], [5.75, 7.289, 7.821], [9.11, 2.202, 2.0], [9.544, 4.466, 7.218], [2.038, 7.647, 9.617], [0.455, 0.583, 1.795], [1.951, 8.909, 4.697], [8.897, 10.038, 0.315], [5.687, 5.472, 4.369], [4.382, 4.041, 6.625], [8.272, 8.151, 7.658], [4.976, 10.23, 3.578], [0.652, 7.174, 0.984], [5.11, 5.35, 9.526], [6.05, 6.255, 1.137], [6.624, 2.483, 5.391], [3.966, 10.697, 6.138], [1.01, 3.362, 2.419], [1.199, 10.562, 7.933], [9.379, 6.554, 5.61], [4.343, 8.133, 10.871], [3.373, 6.396, 7.398], [9.95, 8.063, 9.919], [0.725, 9.825, 10.829], [5.777, 10.536, 0.931], [6.965, 5.134, 6.713], [8.793, 3.727, 4.711], [1.095, 5.45, 6.246], [7.354, 1.353, 10.421], [0.192, 8.06, 7.195], [10.413, 8.992, 2.801], [7.237, 4.224, 0.324], [3.298, 1.295, 1.773], [5.603, 8.346, 5.257], [10.713, 10.475, 5.303], [4.788, 1.48, 7.92], [1.626, 0.861, 4.305], [8.484, 5.422, 9.409], [9.751, 10.153, 8.283], [7.164, 8.03, 10.605], [7.229, 8.491, 2.682], [6.954, 3.083, 8.329], [2.302, 9.665, 2.019], [8.543, 8.879, 4.93], [3.529, 6.819, 4.969], [4.343, 7.762, 2.471], [3.388, 0.178, 10.01]], "Sn": [[3.06, 0.11, 7.919], [9.693, 9.22, 6.499], [4.009, 7.318, 9.043], [8.096, 3.132, 6.584], [5.217, 1.186, 5.858], [1.959, 3.907, 10.352], [10.819, 2.381, 1.012], [5.201, 6.085, 6.226], [0.687, 5.409, 1.968], [2.511, 2.362, 3.385], [2.07, 0.143, 0.563], [2.263, 3.785, 6.481], [5.141, 0.832, 2.444], [8.449, 6.171, 7.487], [8.14, 3.137, 9.937], [6.89, 9.727, 4.263], [10.294, 8.613, 0.825], [0.82, 10.25, 3.518], [3.957, 5.44, 3.455], [5.075, 4.542, 0.442], [3.857, 8.708, 4.179], [8.306, 9.339, 9.464], [10.427, 4.788, 5.329], [0.594, 8.956, 9.004], [7.815, 6.185, 0.091], [5.853, 8.363, 1.186], [4.865, 3.572, 8.501]]}}, "structure_relaxed_by_dft": {"cubic_cell_side_angstrom": 11.014, "positions_angstrom": {"In": [[7.963, 0.595, 1.226], [9.045, 7.336, 3.548], [1.88, 7.334, 6.262], [0.2, 1.212, 6.379], [5.446, 0.603, 10.004], [2.627, 7.741, 1.024], [5.787, 9.253, 7.217], [7.565, 2.694, 3.443]], "O": [[6.569, 10.165, 8.932], [1.456, 2.044, 10.838], [4.694, 2.773, 10.361], [2.191, 1.769, 6.967], [4.402, 1.788, 4.093], [2.83, 4.047, 4.484], [7.33, 0.417, 3.249], [9.098, 6.87, 1.42], [6.685, 10.767, 5.995], [2.635, 3.874, 8.528], [9.887, 2.389, 10.223], [9.255, 1.606, 6.924], [0.525, 3.117, 5.504], [3.017, 5.232, 0.206], [6.305, 2.292, 1.842], [10.483, 5.679, 3.457], [4.223, 3.956, 2.208], [3.876, 9.174, 8.116], [0.173, 4.445, 0.235], [2.314, 6.252, 2.659], [5.754, 7.239, 7.836], [9.08, 2.237, 1.99], [9.549, 4.467, 7.216], [2.025, 7.619, 9.549], [0.413, 0.569, 1.773], [1.937, 8.92, 4.7], [8.894, 10.013, 0.327], [5.693, 5.462, 4.369], [4.391, 4.015, 6.62], [8.232, 8.166, 7.638], [5.005, 10.224, 3.558], [0.668, 7.154, 0.942], [5.091, 5.318, 9.548], [6.014, 6.226, 1.16], [6.614, 2.475, 5.384], [3.934, 10.653, 6.055], [1.022, 3.371, 2.395], [1.202, 10.512, 7.894], [9.345, 6.541, 5.589], [4.318, 8.108, 10.874], [3.37, 6.354, 7.398], [9.926, 8.036, 9.892], [0.73, 9.788, 10.81], [5.758, 10.508, 0.926], [6.971, 5.121, 6.71], [8.789, 3.722, 4.7], [1.094, 5.453, 6.241], [7.332, 1.333, 10.417], [0.151, 8.042, 7.169], [10.433, 8.957, 2.799], [7.225, 4.198, 0.331], [3.288, 1.303, 1.737], [5.642, 8.335, 5.259], [10.692, 10.501, 5.28], [4.781, 1.443, 7.892], [1.636, 0.905, 4.257], [8.457, 5.424, 9.394], [9.737, 10.168, 8.29], [7.144, 8.013, 10.602], [7.238, 8.478, 2.678], [6.931, 3.066, 8.319], [2.304, 9.687, 2.017], [8.56, 8.885, 4.917], [3.536, 6.845, 4.991], [4.34, 7.783, 2.529], [3.361, 0.157, 9.972]], "Sn": [[3.061, 0.077, 7.869], [9.677, 9.257, 6.496], [4.001, 7.299, 9.037], [8.082, 3.141, 6.574], [5.208, 1.169, 5.843], [1.902, 3.912, 10.318], [10.793, 2.38, 1.018], [5.199, 6.054, 6.23], [0.695, 5.407, 1.946], [2.552, 2.411, 3.352], [2.049, 0.152, 0.541], [2.265, 3.787, 6.466], [5.12, 0.831, 2.416], [8.45, 6.175, 7.477], [8.124, 3.108, 9.92], [6.911, 9.726, 4.251], [10.283, 8.583, 0.822], [0.825, 10.264, 3.511], [3.964, 5.486, 3.454], [5.048, 4.487, 0.471], [3.87, 8.76, 4.259], [8.299, 9.332, 9.468], [10.418, 4.789, 5.314], [0.587, 8.927, 8.984], [7.779, 6.16, 0.098], [5.837, 8.345, 1.203], [4.857, 3.554, 8.503]]}}, "run_times": ["melt and quench on the learned potential PET-MAD-S 1.6, 6 runs (96 to 104 atoms): 1,896 to 4,883 s each on 16 vCPUs (AMD EPYC, Intel Xeon).", "r²SCAN response to a field in our DFT code, 4 runs (96 to 104 atoms): 28 to 31 s each on one H100."]}